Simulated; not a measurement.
{"formula": "CaLa2Sn", "space_group": "P4/mmm", "property": "relaxed structure and formation energy", "method": {"name": "r²SCAN", "program": "our DFT code", "known_error": "On alloys and other crystals with few anions or none in our tests, it missed measured formation enthalpies by 0.05 eV per atom and volumes by 1.5% on average. Its competing phases and elements may have used any of our builds. Put on one zero, their energies agreed within 0.13 meV per atom in nine of ten, but about one magnetic run in fifty ended in another state."}, "notes": ["A learned potential took the relaxation's first steps, and DFT finished it. No distortion of lower symmetry was looked for, except any that an order of spins or orbitals brings, so the crystal may be unstable against one.", "The values with spin–orbit coupling rest on a further run, with no atom moved. All the others leave it out.", "The hull is built from a list of measured and predicted phases of these elements, in the same method. Most of those were relaxed by a learned potential and then loosely by DFT, which in a few left the potential's cell as it was.", "The states at the Fermi level are averaged over about 0.1 eV.", "The formation energy is relative to fcc Ca, double hcp La and grey Sn.", "Our list of phases has no other structure of this formula, so none was compared.", "r²SCAN puts grey tin, the reference for Sn, about 0.1 eV per atom too far below white tin, the metal (against the real difference in Mehl et al., arXiv:2010.07168). So a metal's formation energy can be about 0.1 eV too high for each Sn atom, as our fit to measured intermetallics also finds, with a wide scatter. That changes its energy above the hull only where elemental Sn is a competing phase."], "structure": {"cell": {"a": 5.018, "c": 5.102}, "sites": [["Ca", "1a", 0, 0, 0], ["La", "2e", 0, 0.5, 0.5], ["Sn", "1c", 0.5, 0.5, 0]], "relaxed_in": "r²SCAN", "before_relaxation": {"source": "a calculated one from the Alexandria database", "space_group": "P4/mmm", "cell": {"a": 5.038, "c": 5.064}, "sites": [["Ca", "1a", 0, 0, 0], ["La", "2e", 0, 0.5, 0.5], ["Sn", "1c", 0.5, 0.5, 0]]}}, "values": {"formation_energy_eV_per_atom": -0.492, "energy_above_hull_meV_per_atom": 82, "cohesive_energy_eV_per_atom": 3.79, "band_gap_eV": 0.0, "states_at_fermi_level_per_eV_per_atom": 1.01, "unenhanced_sommerfeld_coefficient_mJ_per_K2_per_mol_of_atoms": 2.38, "density_g_per_cm3": 5.64, "volume_Å3_per_atom": 32.12, "magnetic_order": "none", "formation_energy_with_spin_orbit_eV_per_atom": -0.492, "band_gap_with_spin_orbit_eV": 0.0, "states_at_fermi_level_with_spin_orbit_per_eV_per_atom": 1.01, "dimensions_of_bonding": 3, "is_polar": false, "nearest_neighbours_Å": {"Ca–Sn": 3.55, "La–La": 3.55}, "neighbours": {"Ca": "4 Sn at 3.55 Å and 8 La at 3.58 Å", "La": "4 La at 3.55 Å, 4 Ca at 3.58 Å and 4 Sn at 3.58 Å [cuboctahedron]", "Sn": "4 Ca at 3.55 Å and 8 La at 3.58 Å [cuboctahedron]"}, "lowest_mixture_of_other_formulas": [{"formula": "CaLaSn", "space_group": "I4/mmm", "share_of_atoms": 0.75, "formation_energy_eV_per_atom": -0.766, "structure_is_by_analogy": true}, {"formula": "La", "share_of_atoms": 0.25}], "energy_above_that_mixture_meV_per_atom": 82}, "repeats": [{"of": "relaxation and ground state", "report": ["VASP relaxed CaLa₂Sn again in r²SCAN, from our DFT code's structure but with its own starting spins, with VASP's own PAW files and energies of the elements. Our DFT code's values are in brackets.", "It has space group P4/mmm, with a = 5.017 Å (5.018 Å), c = 5.105 Å (5.102 Å).", "Formation energy: −0.492 eV per atom (−0.492).", "Volume: 32.13 Å³ per atom (32.12).", "Gap: 0.00 eV (0.00).", "Net moment: 0.32 μB per formula unit (0.00).", "Largest site moment: 0.09 μB (0.00).", "Magnetism: ferromagnetic, with a net moment of 0.32 μB per formula unit (μ₀M = 0.029 T). The moments within atomic spheres, whose radii are about 0.4 of each atom's shortest bond and so grow with it, are La 0.09 μB. DFT often gives a metal weak moments that the real one lacks, so these may not be real.", "This is the lowest state found from seven collinear starts."], "run_times": {"this_calculation": ["The learned potential PET-OMat, finite-difference Hessian to precondition DFT's relaxation, 2 runs (4 atoms): 7 to 10 s each on 4 vCPUs (AMD EPYC)."]}}], "notes_on_the_results": {"notes": ["Weak moments appear on a coarse mesh of k-points, but not on the finest."]}, "run_times": {"relaxation_and_ground_state": ["The learned potential PET-MAD, first guess at the structure, which DFT may not use (4 atoms): 10 s on 4 vCPUs (AMD EPYC).", "Our DFT code, r²SCAN single point, 16 runs: from 5 s (4 atoms, 250 k-points, light settings) to 20 s (8 atoms, 5×5×5 k-mesh, spin-polarised, light settings) on 4 vCPUs (AMD EPYC), summing to 3.3 min.", "Our DFT code, r²SCAN relaxation (4 atoms, 288 k-points, spin-polarised, 6 steps): 32 s on 4 vCPUs (AMD EPYC).", "Our DFT code, r²SCAN relaxation, 2 runs (4 atoms, 1,694 k-points, spin-polarised, 5 steps): 29 to 33 s each on 16 vCPUs (AMD EPYC).", "Our DFT code, r²SCAN single point with band energies (4 atoms, 320 k-points, bands at 174 k-points): 13 s on 4 vCPUs (AMD EPYC).", "Our DFT code, r²SCAN single point with density of states (4 atoms, 1,024 k-points): 13 s on 4 vCPUs (AMD EPYC).", "Our DFT code, r²SCAN+SOC single point with density of states (4 atoms, 1,024 k-points): 12 s on 16 vCPUs (AMD EPYC).", "Together these used 37 vCPU-minutes."]}}